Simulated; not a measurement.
{"formula": "ErSi2", "space_group": "P6/mmm", "property": "Bader charges", "method": {"name": "r²SCAN, with Bader's analysis of the density", "program": "our DFT code", "known_error": "In our tests on ten compounds of lanthanides with 4f in the core, our DFT code's charge on the lanthanide was 0.03 to 0.08 e higher than VASP's, and no other element's differed by more."}, "notes": ["A Bader charge is not an oxidation state: in a salt it's usually smaller, and in an alloy it also counts how the atoms share the space.", "Our own script averages the atoms' charges, and gives any maximum of the density on a bond between two like atoms of a non-metal or metalloid to those atoms.", "Electrons between the atoms, as in an electride, count as an atom's unless the density has a maximum there.", "The remaining notes are on the crystal's structure and ground state.", "A real form can lie above another if it is made at high pressure or temperature. DFT can also misrank two forms, as r²SCAN puts rutile above anatase, and hcp Co above bcc.", "Er is calculated as trivalent, with its 4f electrons held in the core, so their moment and levels are left out. Its PAW file is pslibrary's, regenerated with an added f projector that was set by agreement with VASP."], "structure": {"cell": {"a": 4.053, "c": 3.898}, "sites": [["Er", "1a", 0, 0, 0], ["Si", "2d", "1/3", "2/3", 0.5]], "relaxed_in": "r²SCAN", "starting_structure": "a calculated one from the Materials Project"}, "values": {"mean_charges_e": {"Er": 1.55, "Si": -0.77}, "mean_basin_volumes_Å3": {"Er": 15.7, "Si": 19.9}}, "ground_state": {"method": "r²SCAN", "program": "our DFT code", "energy_above_hull_meV_per_atom": 110, "magnetic_order_without_4f_moments": "none"}, "notes_on_the_results": {"notes": ["The remaining notes are on the crystal's structure and ground state.", "Another structure of this formula, one from the Materials Project in space group I4_1/amd, lies 14 meV per atom below the crystal."]}, "run_times": {"this_property": ["Our DFT code, r²SCAN single point with Bader charges (3 atoms, 4,352 k-points): 11 s on 4 vCPUs (Intel Xeon)."]}}